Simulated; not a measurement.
{"material": "monolayer α-In₂Se₃ (octahedral In down) on TiN(110)", "family": "contacts to monolayer semiconductors", "design": {"channel": "octa-down-In2Se3", "contact": "TiN", "face": "(110)"}, "system": "monolayer α-In₂Se₃ (octahedral In down) on TiN(110)", "channel": "α-In₂Se₃ (octahedral In down)", "contact": "TiN", "contact_structure": "rock salt", "contact_face": "(110)", "method": "One unstrained sheet on a slab of the contact, relaxed in r²SCAN+rVV10 by our DFT code, with 0.1 eV of Gaussian smearing, from a structure that the learned potential PET-MAD had chosen and relaxed. The free sheet's HSE06 band edges, with spin–orbit shifts from r²SCAN in VASP, are placed by the electrostatic potential at the sheet's innermost atoms. The values are the cells' weighted mean.", "check_against_measurements": {"summary": "Against published spectra of 18 monolayers on clean conductors (such as those of Bruix et al.), hole barriers were 0.20 eV off (root mean square, and 0.64 at worst), and the change from one channel to another 0.13 eV off, while three monolayer transistors' electron barriers (Xing et al. and Liu et al.) were 0.16 to 0.63 eV under the calculated ones. The change from one contact to another is much less sure: in those spectra it was 0.23 eV off, no better than predicting no change (0.20), and in devices, mostly of thicker flakes that were calculated as one sheet, it was 0.34 eV off against 0.42, a gain that rests on one laboratory's series, with only 5 of 14 large calculated changes measured at half their size or more. One more measured contact gave no result, as its relaxation didn't settle. A later comparison, with one spectrum each of MoSSe, WSSe, PtTe₂, phosphorene, arsenene and PbI₂ (such as that of Sakano et al.), was worse: their hole barriers were 0.38 eV off (0.73 for phosphorene), and a change of channel 0.41 eV, against 0.73 for predicting none. Beyond those, only the dichalcogenides of Mo and W, PtSe₂, InSe and GaSe were compared. The other properties, the metallic compounds and most of the other contacts weren't.", "properties": {"electron barrier": {"bar": "missed, with an error of 0.23 eV in a change of contact in spectra, against 0.20 for predicting no change, though it met the bar in devices and, over all the spectra, for a change of channel", "least_change_taken_as_resolved": "0.45 eV"}, "hole barrier": {"bar": "missed, with an error of 0.23 eV in a change of contact in spectra, against 0.20 for predicting no change, though it met the bar in devices and, over all the spectra, for a change of channel", "least_change_taken_as_resolved": "0.45 eV"}}, "failed": {"a barrier's change between two contacts, against spectra": "an error in a change of 0.23 eV, against a bar of 0.40 and 0.20 for predicting no change, though it beat that against devices"}}, "limits": "This is an ideal, clean and static contact to an undoped sheet, unlike a metal that is evaporated straight onto one. The free sheet's edges are moved rigidly, which leaves out the contact's screening of the gap and the mixing of their states. Barriers read from transistors can be far lower. Only pure Fe, Co and Ni have spin, and no charge density wave is looked for, though a contact's free top layer can relax into one. The sheet can shift one thin slab's work function by up to about 0.3 eV.", "notes": ["its edges are moved with the potential at its middle, so once carriers enter a band that lies on one side, the barriers can be off by about 0.3 eV"], "caution": "Some of these results are doubtful; see the notes after them.", "definitions": "The electron barrier is the sheet's conduction edge less the Fermi level, and the hole barrier the Fermi level less its valence edge. The spacing is between the two facing planes of atoms. The work of separation parts the two without letting either relax.", "free_sheet": {"structure": "α", "lattice_A": [4.028, 4.028], "ionisation_energy_eV": 6.893, "electron_affinity_eV": 5.355}, "values": {"electron_barrier_eV": -0.056, "hole_barrier_eV": 1.594, "work_function_of_slab_underside_eV": 3.062, "vacuum_level_change_on_adding_sheet_eV": 1.499, "rigid_work_of_separation_J_per_m2": 3.008, "spacing_between_outer_planes_A": 2.39}, "cells": [{"contact_thickness": "6 planes", "contact_strains": [0.0368, -0.0336], "area_A2": 126.45, "weight": 0.5, "values": {"electron_barrier_eV": -0.056, "hole_barrier_eV": 1.594, "work_function_of_slab_underside_eV": 3.017, "vacuum_level_change_on_adding_sheet_eV": 1.551, "rigid_work_of_separation_J_per_m2": 2.943, "spacing_between_outer_planes_A": 2.393}, "largest_force_eV_per_A": 0.035, "structure_from_learned_potential": {"cell_A": [[-2.014, 10.465, 0.0], [-12.083, 0.0, 0.0], [0.0, 0.0, 31.066]], "symbols": ["Se", "In", "Se", "In", "Se", "Se", "In", "Se", "In", "Se", "Se", "In", "Se", "In", "Se", "Se", "In", "Se", "In", "Se", "Se", "In", "Se", "In", "Se", "Se", "In", "Se", "In", "Se", "Se", "In", "Se", "In", "Se", "Se", "In", "Se", "In", "Se", "Se", "In", "Se", "In", "Se", "Ti", "Ti", "Ti", "Ti", "Ti", "Ti", "Ti", "Ti", "Ti", "Ti", "N", "N", "N", "N", "N", "N", "N", "N", "N", "N", "Ti", "Ti", "Ti", "Ti", "Ti", "Ti", "Ti", "Ti", "Ti", "Ti", "N", "N", "N", "N", "N", "N", "N", "N", "N", "N", "Ti", "Ti", "Ti", "Ti", "Ti", "Ti", "Ti", "Ti", "Ti", "Ti", "N", "N", "N", "N", "N", "N", "N", "N", "N", "N", "Ti", "Ti", "Ti", "Ti", "Ti", "Ti", "Ti", "Ti", "Ti", "Ti", "N", "N", "N", "N", "N", "N", "N", "N", "N", "N", "Ti", "Ti", "Ti", "Ti", "Ti", "Ti", "Ti", "Ti", "Ti", "Ti", "N", "N", "N", "N", "N", "N", "N", "N", "N", "N", "Ti", "Ti", "Ti", "Ti", "Ti", "Ti", "Ti", "Ti", "Ti", "Ti", "N", "N", "N", "N", "N", "N", "N", "N", "N", "N"], "positions_A": [[-14.576, 7.258, 24.032], [-14.442, 9.678, 23.109], [-14.263, 9.979, 20.587], [-12.352, 8.445, 19.552], [-13.842, 7.758, 17.591], [-16.582, 10.898, 23.948], [-16.495, 13.19, 22.664], [-16.354, 13.303, 20.089], [-14.48, 12.403, 18.102], [-16.353, 10.679, 17.356], [-18.627, 14.314, 23.615], [-18.544, 16.715, 22.559], [-18.515, 16.654, 19.974], [-16.232, 15.891, 18.88], [-18.56, 13.312, 16.637], [-10.38, 7.394, 24.066], [-10.446, 9.599, 22.757], [-10.1, 9.49, 20.155], [-7.618, 7.885, 16.649], [-10.393, 8.264, 16.549], [-12.359, 11.023, 23.866], [-12.497, 13.168, 22.284], [-12.43, 13.23, 19.7], [-10.342, 11.689, 18.425], [-12.884, 11.076, 16.52], [-14.412, 14.201, 23.846], [-14.395, 16.692, 23.025], [-14.084, 16.443, 20.458], [-12.407, 15.888, 17.507], [-15.436, 14.573, 16.682], [-6.545, 7.265, 23.614], [-6.408, 9.619, 22.638], [-6.409, 9.456, 20.085], [-3.939, 8.685, 19.046], [-4.955, 7.263, 16.526], [-8.402, 10.953, 23.686], [-8.541, 13.16, 22.262], [-8.333, 13.201, 19.708], [-6.185, 11.816, 18.9], [-8.02, 10.497, 16.66], [-10.498, 14.499, 23.215], [-10.667, 16.957, 21.501], [-9.752, 16.508, 18.488], [-8.44, 15.085, 16.692], [-10.93, 13.669, 16.513], [-10.074, 2.12, 14.524], [-5.17, 1.228, 14.538], [-8.036, 4.158, 14.366], [-11.03, 7.368, 14.372], [0.018, 0.043, 14.384], [-2.974, 3.094, 14.527], [-5.946, 6.177, 14.377], [-9.225, 9.607, 14.524], [-1.071, 5.256, 14.392], [-4.109, 8.362, 14.403], [-9.569, 5.767, 14.386], [-4.549, 4.74, 14.332], [-7.541, 7.809, 14.431], [-8.547, 0.519, 14.37], [-11.533, 3.613, 14.366], [-2.451, 6.73, 14.387], [-5.482, 9.859, 14.363], [-6.546, 2.616, 14.343], [-12.587, 8.892, 14.323], [-1.525, 1.576, 14.406], [-11.612, 9.941, 13.017], [-6.584, 8.906, 13.093], [-7.565, 1.581, 12.995], [-10.562, 4.701, 13.079], [-13.595, 7.85, 13.073], [-2.544, 0.518, 13.088], [-5.51, 3.662, 13.002], [-8.536, 6.784, 13.071], [-0.492, 2.616, 13.065], [-3.5, 5.747, 13.028], [-9.068, 3.131, 12.992], [-4.02, 2.096, 13.04], [-7.042, 5.228, 12.966], [-10.059, 8.382, 13.022], [-11.087, 1.047, 13.018], [-2.006, 4.18, 13.033], [-5.027, 7.329, 12.994], [-6.05, 0.027, 13.042], [-12.08, 6.269, 13.019], [-3.027, 9.416, 13.018], [-11.076, 7.325, 11.488], [-6.042, 6.279, 11.488], [-9.063, 9.418, 11.488], [-10.07, 2.093, 11.488], [-13.09, 5.232, 11.488], [-4.028, 8.372, 11.488], [-5.035, 1.046, 11.488], [-8.056, 4.186, 11.488], [0.0, 0.0, 11.488], [-3.021, 3.139, 11.488], [-8.559, 0.523, 11.465], [-5.538, 9.941, 11.465], [-6.545, 2.616, 11.465], [-9.566, 5.756, 11.465], [-12.587, 8.895, 11.465], [-1.51, 1.57, 11.465], [-4.531, 4.709, 11.465], [-7.552, 7.848, 11.465], [-11.58, 3.663, 11.465], [-2.517, 6.802, 11.465], [-10.573, 4.709, 9.949], [-5.538, 3.663, 9.949], [-8.559, 6.802, 9.949], [-11.58, 9.941, 9.949], [-12.587, 2.616, 9.949], [-3.524, 5.756, 9.949], [-6.545, 8.895, 9.949], [-7.552, 1.57, 9.949], [-13.594, 7.848, 9.949], [-2.517, 0.523, 9.949], [-10.07, 8.372, 9.98], [-5.035, 7.325, 9.98], [-8.056, 10.465, 9.98], [-9.063, 3.139, 9.98], [-12.084, 6.279, 9.98], [-3.021, 9.418, 9.98], [-4.028, 2.093, 9.98], [-7.049, 5.232, 9.98], [-11.076, 1.046, 9.98], [-2.014, 4.186, 9.98], [-10.07, 2.093, 8.386], [-5.035, 1.046, 8.386], [-8.056, 4.186, 8.386], [-11.076, 7.325, 8.386], [-12.084, 0.0, 8.386], [-3.021, 3.139, 8.386], [-6.042, 6.279, 8.386], [-9.063, 9.418, 8.386], [-13.09, 5.232, 8.386], [-4.028, 8.372, 8.386], [-9.566, 5.756, 8.45], [-4.531, 4.709, 8.45], [-7.552, 7.848, 8.45], [-8.559, 0.523, 8.45], [-11.58, 3.663, 8.45], [-2.517, 6.802, 8.45], [-5.538, 9.941, 8.45], [-6.545, 2.616, 8.45], [-12.587, 8.895, 8.45], [-1.51, 1.57, 8.45], [-11.58, 9.941, 7.138], [-6.545, 8.895, 7.138], [-7.552, 1.57, 7.138], [-10.573, 4.709, 7.138], [-1.51, 7.848, 7.138], [-2.517, 0.523, 7.138], [-5.538, 3.663, 7.138], [-8.559, 6.802, 7.138], [-0.503, 2.616, 7.138], [-3.524, 5.756, 7.138], [-9.063, 3.139, 7.0], [-4.028, 2.093, 7.0], [-7.049, 5.232, 7.0], [-10.07, 8.372, 7.0], [-11.076, 1.046, 7.0], [-2.014, 4.186, 7.0], [-5.035, 7.325, 7.0], [-6.042, 0.0, 7.0], [-12.084, 6.279, 7.0], [-3.021, 9.418, 7.0]]}, "structure_after_dft": {"cell_A": [[-2.014, 10.465, 0.0], [-12.083, 0.0, 0.0], [0.0, 0.0, 31.066]], "symbols": ["Se", "In", "Se", "In", "Se", "Se", "In", "Se", "In", "Se", "Se", "In", "Se", "In", "Se", "Se", "In", "Se", "In", "Se", "Se", "In", "Se", "In", "Se", "Se", "In", "Se", "In", "Se", "Se", "In", "Se", "In", "Se", "Se", "In", "Se", "In", "Se", "Se", "In", "Se", "In", "Se", "Ti", "Ti", "Ti", "Ti", "Ti", "Ti", "Ti", "Ti", "Ti", "Ti", "N", "N", "N", "N", "N", "N", "N", "N", "N", "N", "Ti", "Ti", "Ti", "Ti", "Ti", "Ti", "Ti", "Ti", "Ti", "Ti", "N", "N", "N", "N", "N", "N", "N", "N", "N", "N", "Ti", "Ti", "Ti", "Ti", "Ti", "Ti", "Ti", "Ti", "Ti", "Ti", "N", "N", "N", "N", "N", "N", "N", "N", "N", "N", "Ti", "Ti", "Ti", "Ti", "Ti", "Ti", "Ti", "Ti", "Ti", "Ti", "N", "N", "N", "N", "N", "N", "N", "N", "N", "N", "Ti", "Ti", "Ti", "Ti", "Ti", "Ti", "Ti", "Ti", "Ti", "Ti", "N", "N", "N", "N", "N", "N", "N", "N", "N", "N", "Ti", "Ti", "Ti", "Ti", "Ti", "Ti", "Ti", "Ti", "Ti", "Ti", "N", "N", "N", "N", "N", "N", "N", "N", "N", "N"], "positions_A": [[-14.592, 7.198, 24.085], [-14.408, 9.605, 23.137], [-14.293, 9.957, 20.618], [-12.338, 8.468, 19.598], [-13.818, 7.799, 17.605], [-16.565, 10.838, 23.924], [-16.435, 13.115, 22.623], [-16.364, 13.3, 20.053], [-14.485, 12.422, 18.105], [-16.321, 10.656, 17.336], [-18.569, 14.238, 23.575], [-18.504, 16.641, 22.541], [-18.488, 16.628, 19.962], [-16.186, 15.926, 18.886], [-18.551, 13.254, 16.61], [-10.363, 7.277, 24.187], [-10.415, 9.473, 22.855], [-10.093, 9.447, 20.285], [-7.666, 7.774, 16.618], [-10.406, 8.126, 16.584], [-12.332, 10.947, 23.903], [-12.452, 13.07, 22.266], [-12.408, 13.183, 19.701], [-10.339, 11.53, 18.263], [-12.893, 11.113, 16.501], [-14.37, 14.104, 23.831], [-14.393, 16.631, 23.099], [-14.113, 16.456, 20.524], [-12.377, 15.819, 17.874], [-15.433, 14.611, 16.698], [-6.518, 7.176, 23.586], [-6.379, 9.537, 22.621], [-6.391, 9.42, 20.065], [-3.939, 8.665, 19.028], [-4.971, 7.259, 16.525], [-8.349, 10.868, 23.703], [-8.49, 13.055, 22.234], [-8.329, 13.117, 19.699], [-6.186, 11.786, 18.876], [-8.005, 10.42, 16.615], [-10.447, 14.355, 23.255], [-10.698, 16.836, 21.606], [-9.705, 16.503, 18.6], [-8.445, 15.071, 16.723], [-10.975, 13.74, 16.499], [-10.067, 2.11, 14.473], [-5.182, 1.22, 14.503], [-8.048, 4.147, 14.36], [-11.012, 7.322, 14.374], [0.014, 0.067, 14.397], [-3.107, 3.209, 14.469], [-5.909, 6.162, 14.362], [-9.2, 9.6, 14.488], [-1.015, 5.228, 14.387], [-4.054, 8.302, 14.404], [-9.576, 5.785, 14.33], [-4.521, 4.709, 14.341], [-7.547, 7.816, 14.384], [-8.55, 0.524, 14.348], [-11.567, 3.654, 14.328], [-2.486, 6.774, 14.359], [-5.487, 9.856, 14.337], [-6.562, 2.628, 14.328], [-12.592, 8.908, 14.3], [-1.483, 1.524, 14.352], [-11.614, 9.943, 13.011], [-6.562, 8.908, 13.09], [-7.572, 1.578, 12.992], [-10.576, 4.706, 13.042], [-13.58, 7.852, 13.082], [-2.545, 0.513, 13.104], [-5.539, 3.668, 12.962], [-8.519, 6.779, 13.052], [-0.513, 2.611, 13.061], [-3.478, 5.74, 13.007], [-9.068, 3.144, 12.98], [-4.024, 2.102, 13.028], [-7.041, 5.23, 12.974], [-10.065, 8.38, 13.014], [-11.093, 1.053, 13.002], [-2.001, 4.187, 13.016], [-5.016, 7.326, 12.975], [-6.06, 0.021, 13.029], [-12.08, 6.274, 12.986], [-3.02, 9.42, 13.005], [-11.076, 7.325, 11.492], [-6.042, 6.279, 11.492], [-9.063, 9.418, 11.492], [-10.07, 2.093, 11.492], [-13.09, 5.232, 11.492], [-4.028, 8.372, 11.492], [-5.035, 1.046, 11.492], [-8.056, 4.186, 11.492], [0.0, 0.0, 11.492], [-3.021, 3.139, 11.492], [-8.559, 0.523, 11.457], [-5.538, 9.941, 11.457], [-6.545, 2.616, 11.457], [-9.566, 5.756, 11.457], [-12.587, 8.895, 11.457], [-1.51, 1.57, 11.457], [-4.531, 4.709, 11.457], [-7.552, 7.848, 11.457], [-11.58, 3.663, 11.457], [-2.517, 6.802, 11.457], [-10.573, 4.709, 9.96], [-5.538, 3.663, 9.96], [-8.559, 6.802, 9.96], [-11.58, 9.941, 9.96], [-12.587, 2.616, 9.96], [-3.524, 5.756, 9.96], [-6.545, 8.895, 9.96], [-7.552, 1.57, 9.96], [-13.594, 7.848, 9.96], [-2.517, 0.523, 9.96], [-10.07, 8.372, 9.975], [-5.035, 7.325, 9.975], [-8.056, 10.465, 9.975], [-9.063, 3.139, 9.975], [-12.084, 6.279, 9.975], [-3.021, 9.418, 9.975], [-4.028, 2.093, 9.975], [-7.049, 5.232, 9.975], [-11.076, 1.046, 9.975], [-2.014, 4.186, 9.975], [-10.07, 2.093, 8.379], [-5.035, 1.046, 8.379], [-8.056, 4.186, 8.379], [-11.076, 7.325, 8.379], [-12.084, 0.0, 8.379], [-3.021, 3.139, 8.379], [-6.042, 6.279, 8.379], [-9.063, 9.418, 8.379], [-13.09, 5.232, 8.379], [-4.028, 8.372, 8.379], [-9.566, 5.756, 8.456], [-4.531, 4.709, 8.456], [-7.552, 7.848, 8.456], [-8.559, 0.523, 8.456], [-11.58, 3.663, 8.456], [-2.517, 6.802, 8.456], [-5.538, 9.941, 8.456], [-6.545, 2.616, 8.456], [-12.587, 8.895, 8.456], [-1.51, 1.57, 8.456], [-11.58, 9.941, 7.125], [-6.545, 8.895, 7.125], [-7.552, 1.57, 7.125], [-10.573, 4.709, 7.125], [-1.51, 7.848, 7.125], [-2.517, 0.523, 7.125], [-5.538, 3.663, 7.125], [-8.559, 6.802, 7.125], [-0.503, 2.616, 7.125], [-3.524, 5.756, 7.125], [-9.063, 3.139, 7.018], [-4.028, 2.093, 7.018], [-7.049, 5.232, 7.018], [-10.07, 8.372, 7.018], [-11.076, 1.046, 7.018], [-2.014, 4.186, 7.018], [-5.035, 7.325, 7.018], [-6.042, 0.0, 7.018], [-12.084, 6.279, 7.018], [-3.021, 9.418, 7.018]]}}, {"contact_thickness": "7 planes", "contact_strains": [0.0368, -0.0336], "area_A2": 126.45, "weight": 0.5, "values": {"electron_barrier_eV": -0.056, "hole_barrier_eV": 1.594, "work_function_of_slab_underside_eV": 3.107, "vacuum_level_change_on_adding_sheet_eV": 1.446, "rigid_work_of_separation_J_per_m2": 3.073, "spacing_between_outer_planes_A": 2.388}, "largest_force_eV_per_A": 0.036, "structure_from_learned_potential": {"cell_A": [[-2.014, 10.465, 0.0], [-12.083, 0.0, 0.0], [0.0, 0.0, 32.548]], "symbols": ["Se", "In", "Se", "In", "Se", "Se", "In", "Se", "In", "Se", "Se", "In", "Se", "In", "Se", "Se", "In", "Se", "In", "Se", "Se", "In", "Se", "In", "Se", "Se", "In", "Se", "In", "Se", "Se", "In", "Se", "In", "Se", "Se", "In", "Se", "In", "Se", "Se", "In", "Se", "In", "Se", "Ti", "Ti", "Ti", "Ti", "Ti", "Ti", "Ti", "Ti", "Ti", "Ti", "N", "N", "N", "N", "N", "N", "N", "N", "N", "N", "Ti", "Ti", "Ti", "Ti", "Ti", "Ti", "Ti", "Ti", "Ti", "Ti", "N", "N", "N", "N", "N", "N", "N", "N", "N", "N", "Ti", "Ti", "Ti", "Ti", "Ti", "Ti", "Ti", "Ti", "Ti", "Ti", "N", "N", "N", "N", "N", "N", "N", "N", "N", "N", "Ti", "Ti", "Ti", "Ti", "Ti", "Ti", "Ti", "Ti", "Ti", "Ti", "N", "N", "N", "N", "N", "N", "N", "N", "N", "N", "Ti", "Ti", "Ti", "Ti", "Ti", "Ti", "Ti", "Ti", "Ti", "Ti", "N", "N", "N", "N", "N", "N", "N", "N", "N", "N", "Ti", "Ti", "Ti", "Ti", "Ti", "Ti", "Ti", "Ti", "Ti", "Ti", "N", "N", "N", "N", "N", "N", "N", "N", "N", "N", "Ti", "Ti", "Ti", "Ti", "Ti", "Ti", "Ti", "Ti", "Ti", "Ti", "N", "N", "N", "N", "N", "N", "N", "N", "N", "N"], "positions_A": [[-14.602, 7.273, 25.528], [-14.485, 9.696, 24.608], [-14.281, 9.998, 22.088], [-12.373, 8.458, 21.037], [-13.863, 7.771, 19.083], [-16.625, 10.924, 25.434], [-16.542, 13.219, 24.156], [-16.377, 13.328, 21.584], [-14.51, 12.417, 19.555], [-16.384, 10.678, 18.848], [-18.666, 14.348, 25.121], [-18.589, 16.749, 24.063], [-18.577, 16.69, 21.476], [-16.278, 15.917, 20.387], [-18.617, 13.301, 18.151], [-10.416, 7.421, 25.548], [-10.497, 9.645, 24.273], [-10.138, 9.544, 21.663], [-7.511, 7.987, 18.157], [-10.404, 8.415, 18.057], [-12.414, 11.055, 25.38], [-12.541, 13.185, 23.777], [-12.49, 13.301, 21.192], [-10.419, 11.786, 20.068], [-12.892, 11.066, 18.029], [-14.456, 14.23, 25.332], [-14.428, 16.713, 24.502], [-14.118, 16.462, 21.936], [-12.379, 16.013, 18.212], [-15.542, 14.557, 18.183], [-6.581, 7.288, 25.143], [-6.459, 9.634, 24.147], [-6.442, 9.474, 21.589], [-3.956, 8.711, 20.552], [-4.94, 7.223, 18.047], [-8.444, 10.983, 25.198], [-8.591, 13.2, 23.79], [-8.353, 13.248, 21.233], [-6.199, 11.832, 20.413], [-8.038, 10.533, 18.177], [-10.559, 14.532, 24.727], [-10.693, 16.99, 23.0], [-10.048, 16.535, 19.814], [-8.483, 15.106, 18.214], [-10.963, 13.635, 18.021], [-10.052, 2.093, 16.019], [-5.183, 1.237, 16.054], [-8.01, 4.118, 15.868], [-11.146, 7.469, 15.906], [0.035, 0.028, 15.896], [-3.0, 3.125, 16.048], [-5.938, 6.159, 15.88], [-9.239, 9.61, 16.037], [-1.04, 5.259, 15.916], [-4.084, 8.336, 15.909], [-9.534, 5.724, 15.932], [-4.529, 4.725, 15.852], [-7.534, 7.801, 15.954], [-8.56, 0.531, 15.877], [-11.532, 3.634, 15.872], [-2.459, 6.748, 15.887], [-5.47, 9.838, 15.876], [-6.548, 2.614, 15.862], [-12.593, 8.895, 15.838], [-1.522, 1.57, 15.909], [-11.608, 9.96, 14.499], [-6.579, 8.901, 14.609], [-7.56, 1.575, 14.493], [-10.555, 4.699, 14.581], [-13.612, 7.844, 14.546], [-2.54, 0.515, 14.62], [-5.503, 3.656, 14.504], [-8.556, 6.785, 14.617], [-0.495, 2.618, 14.595], [-3.492, 5.74, 14.532], [-9.064, 3.129, 14.496], [-4.018, 2.092, 14.562], [-7.044, 5.227, 14.478], [-10.074, 8.392, 14.542], [-11.09, 1.048, 14.524], [-1.997, 4.182, 14.556], [-5.025, 7.321, 14.505], [-6.048, 0.021, 14.56], [-12.081, 6.278, 14.53], [-3.027, 9.418, 14.53], [-11.076, 7.325, 13.001], [-6.042, 6.279, 13.001], [-9.063, 9.418, 13.001], [-10.07, 2.093, 13.001], [-13.09, 5.232, 13.001], [-4.028, 8.372, 13.001], [-5.035, 1.046, 13.001], [-8.056, 4.186, 13.001], [0.0, 0.0, 13.001], [-3.021, 3.139, 13.001], [-8.559, 0.523, 12.973], [-5.538, 9.941, 12.973], [-6.545, 2.616, 12.973], [-9.566, 5.756, 12.973], [-12.587, 8.895, 12.973], [-1.51, 1.57, 12.973], [-4.531, 4.709, 12.973], [-7.552, 7.848, 12.973], [-11.58, 3.663, 12.973], [-2.517, 6.802, 12.973], [-10.573, 4.709, 11.478], [-5.538, 3.663, 11.478], [-8.559, 6.802, 11.478], [-11.58, 9.941, 11.478], [-12.587, 2.616, 11.478], [-3.524, 5.756, 11.478], [-6.545, 8.895, 11.478], [-7.552, 1.57, 11.478], [-13.594, 7.848, 11.478], [-2.517, 0.523, 11.478], [-10.07, 8.372, 11.479], [-5.035, 7.325, 11.479], [-8.056, 10.465, 11.479], [-9.063, 3.139, 11.479], [-12.084, 6.279, 11.479], [-3.021, 9.418, 11.479], [-4.028, 2.093, 11.479], [-7.049, 5.232, 11.479], [-11.076, 1.046, 11.479], [-2.014, 4.186, 11.479], [-10.07, 2.093, 9.954], [-5.035, 1.046, 9.954], [-8.056, 4.186, 9.954], [-11.076, 7.325, 9.954], [-12.084, 0.0, 9.954], [-3.021, 3.139, 9.954], [-6.042, 6.279, 9.954], [-9.063, 9.418, 9.954], [-13.09, 5.232, 9.954], [-4.028, 8.372, 9.954], [-9.566, 5.756, 9.98], [-4.531, 4.709, 9.98], [-7.552, 7.848, 9.98], [-8.559, 0.523, 9.98], [-11.58, 3.663, 9.98], [-2.517, 6.802, 9.98], [-5.538, 9.941, 9.98], [-6.545, 2.616, 9.98], [-12.587, 8.895, 9.98], [-1.51, 1.57, 9.98], [-11.58, 9.941, 8.384], [-6.545, 8.895, 8.384], [-7.552, 1.57, 8.384], [-10.573, 4.709, 8.384], [-1.51, 7.848, 8.384], [-2.517, 0.523, 8.384], [-5.538, 3.663, 8.384], [-8.559, 6.802, 8.384], [-0.503, 2.616, 8.384], [-3.524, 5.756, 8.384], [-9.063, 3.139, 8.451], [-4.028, 2.093, 8.451], [-7.049, 5.232, 8.451], [-10.07, 8.372, 8.451], [-11.076, 1.046, 8.451], [-2.014, 4.186, 8.451], [-5.035, 7.325, 8.451], [-6.042, 0.0, 8.451], [-12.084, 6.279, 8.451], [-3.021, 9.418, 8.451], [-11.076, 7.325, 7.139], [-6.042, 6.279, 7.139], [-9.063, 9.418, 7.139], [-10.07, 2.093, 7.139], [-13.09, 5.232, 7.139], [-4.028, 8.372, 7.139], [-5.035, 1.046, 7.139], [-8.056, 4.186, 7.139], [-14.097, 10.465, 7.139], [-3.021, 3.139, 7.139], [-8.559, 0.523, 7.0], [-5.538, 9.941, 7.0], [-6.545, 2.616, 7.0], [-9.566, 5.756, 7.0], [-12.587, 8.895, 7.0], [-1.51, 1.57, 7.0], [-4.531, 4.709, 7.0], [-7.552, 7.848, 7.0], [-11.58, 3.663, 7.0], [-2.517, 6.802, 7.0]]}, "structure_after_dft": {"cell_A": [[-2.014, 10.465, 0.0], [-12.083, 0.0, 0.0], [0.0, 0.0, 32.548]], "symbols": ["Se", "In", "Se", "In", "Se", "Se", "In", "Se", "In", "Se", "Se", "In", "Se", "In", "Se", "Se", "In", "Se", "In", "Se", "Se", "In", "Se", "In", "Se", "Se", "In", "Se", "In", "Se", "Se", "In", "Se", "In", "Se", "Se", "In", "Se", "In", "Se", "Se", "In", "Se", "In", "Se", "Ti", "Ti", "Ti", "Ti", "Ti", "Ti", "Ti", "Ti", "Ti", "Ti", "N", "N", "N", "N", "N", "N", "N", "N", "N", "N", "Ti", "Ti", "Ti", "Ti", "Ti", "Ti", "Ti", "Ti", "Ti", "Ti", "N", "N", "N", "N", "N", "N", "N", "N", "N", "N", "Ti", "Ti", "Ti", "Ti", "Ti", "Ti", "Ti", "Ti", "Ti", "Ti", "N", "N", "N", "N", "N", "N", "N", "N", "N", "N", "Ti", "Ti", "Ti", "Ti", "Ti", "Ti", "Ti", "Ti", "Ti", "Ti", "N", "N", "N", "N", "N", "N", "N", "N", "N", "N", "Ti", "Ti", "Ti", "Ti", "Ti", "Ti", "Ti", "Ti", "Ti", "Ti", "N", "N", "N", "N", "N", "N", "N", "N", "N", "N", "Ti", "Ti", "Ti", "Ti", "Ti", "Ti", "Ti", "Ti", "Ti", "Ti", "N", "N", "N", "N", "N", "N", "N", "N", "N", "N", "Ti", "Ti", "Ti", "Ti", "Ti", "Ti", "Ti", "Ti", "Ti", "Ti", "N", "N", "N", "N", "N", "N", "N", "N", "N", "N"], "positions_A": [[-14.537, 6.94, 25.431], [-14.408, 9.392, 24.606], [-14.265, 9.826, 22.102], [-12.313, 8.324, 21.073], [-13.827, 7.711, 19.081], [-16.565, 10.609, 25.414], [-16.448, 12.9, 24.14], [-16.386, 13.209, 21.588], [-14.451, 12.328, 19.719], [-16.315, 10.626, 18.847], [-18.565, 14.052, 25.099], [-18.532, 16.414, 23.971], [-18.577, 16.529, 21.388], [-16.264, 15.834, 20.345], [-18.609, 13.322, 18.159], [-10.332, 6.99, 25.547], [-10.406, 9.268, 24.368], [-10.064, 9.258, 21.816], [-7.557, 7.894, 18.099], [-10.411, 8.416, 18.054], [-12.339, 10.709, 25.431], [-12.431, 12.835, 23.796], [-12.378, 13.091, 21.256], [-10.349, 11.407, 19.86], [-12.934, 11.072, 17.982], [-14.37, 13.912, 25.306], [-14.355, 16.375, 24.422], [-14.093, 16.271, 21.85], [-12.442, 15.946, 17.956], [-15.487, 14.444, 18.235], [-6.503, 6.975, 25.069], [-6.391, 9.329, 24.09], [-6.393, 9.346, 21.533], [-3.95, 8.606, 20.511], [-4.966, 7.197, 18.05], [-8.336, 10.647, 25.23], [-8.502, 12.858, 23.8], [-8.358, 13.048, 21.27], [-6.213, 11.76, 20.358], [-7.907, 10.458, 18.114], [-10.46, 14.095, 24.883], [-10.638, 16.492, 23.051], [-10.237, 16.539, 19.785], [-8.547, 15.084, 18.248], [-11.018, 13.626, 18.015], [-10.06, 2.073, 15.967], [-5.192, 1.223, 16.017], [-8.036, 4.108, 15.861], [-11.202, 7.508, 15.933], [-0.014, 0.077, 15.893], [-3.053, 3.205, 16.011], [-5.909, 6.144, 15.87], [-9.242, 9.599, 16.003], [-0.882, 5.138, 15.949], [-4.077, 8.311, 15.919], [-9.485, 5.693, 15.862], [-4.524, 4.714, 15.843], [-7.544, 7.797, 15.892], [-8.563, 0.533, 15.84], [-11.556, 3.679, 15.852], [-2.524, 6.818, 15.847], [-5.478, 9.837, 15.837], [-6.562, 2.627, 15.829], [-12.602, 8.894, 15.806], [-1.49, 1.538, 15.854], [-11.618, 9.96, 14.469], [-6.582, 8.904, 14.574], [-7.562, 1.576, 14.468], [-10.538, 4.697, 14.473], [-13.634, 7.834, 14.552], [-2.565, 0.518, 14.6], [-5.505, 3.648, 14.45], [-8.566, 6.791, 14.573], [-0.514, 2.617, 14.538], [-3.454, 5.729, 14.533], [-9.064, 3.122, 14.48], [-4.021, 2.098, 14.56], [-7.034, 5.219, 14.481], [-10.088, 8.392, 14.53], [-11.103, 1.053, 14.503], [-1.983, 4.182, 14.534], [-5.022, 7.316, 14.483], [-6.053, 0.034, 14.542], [-12.079, 6.275, 14.519], [-3.032, 9.422, 14.506], [-11.076, 7.325, 13.006], [-6.042, 6.279, 13.006], [-9.063, 9.418, 13.006], [-10.07, 2.093, 13.006], [-13.09, 5.232, 13.006], [-4.028, 8.372, 13.006], [-5.035, 1.046, 13.006], [-8.056, 4.186, 13.006], [0.0, 0.0, 13.006], [-3.021, 3.139, 13.006], [-8.559, 0.523, 12.962], [-5.538, 9.941, 12.962], [-6.545, 2.616, 12.962], [-9.566, 5.756, 12.962], [-12.587, 8.895, 12.962], [-1.51, 1.57, 12.962], [-4.531, 4.709, 12.962], [-7.552, 7.848, 12.962], [-11.58, 3.663, 12.962], [-2.517, 6.802, 12.962], [-10.573, 4.709, 11.478], [-5.538, 3.663, 11.478], [-8.559, 6.802, 11.478], [-11.58, 9.941, 11.478], [-12.587, 2.616, 11.478], [-3.524, 5.756, 11.478], [-6.545, 8.895, 11.478], [-7.552, 1.57, 11.478], [-13.594, 7.848, 11.478], [-2.517, 0.523, 11.478], [-10.07, 8.372, 11.478], [-5.035, 7.325, 11.478], [-8.056, 10.465, 11.478], [-9.063, 3.139, 11.478], [-12.084, 6.279, 11.478], [-3.021, 9.418, 11.478], [-4.028, 2.093, 11.478], [-7.049, 5.232, 11.478], [-11.076, 1.046, 11.478], [-2.014, 4.186, 11.478], [-10.07, 2.093, 9.967], [-5.035, 1.046, 9.967], [-8.056, 4.186, 9.967], [-11.076, 7.325, 9.967], [-12.084, 0.0, 9.967], [-3.021, 3.139, 9.967], [-6.042, 6.279, 9.967], [-9.063, 9.418, 9.967], [-13.09, 5.232, 9.967], [-4.028, 8.372, 9.967], [-9.566, 5.756, 9.984], [-4.531, 4.709, 9.984], [-7.552, 7.848, 9.984], [-8.559, 0.523, 9.984], [-11.58, 3.663, 9.984], [-2.517, 6.802, 9.984], [-5.538, 9.941, 9.984], [-6.545, 2.616, 9.984], [-12.587, 8.895, 9.984], [-1.51, 1.57, 9.984], [-11.58, 9.941, 8.395], [-6.545, 8.895, 8.395], [-7.552, 1.57, 8.395], [-10.573, 4.709, 8.395], [-1.51, 7.848, 8.395], [-2.517, 0.523, 8.395], [-5.538, 3.663, 8.395], [-8.559, 6.802, 8.395], [-0.503, 2.616, 8.395], [-3.524, 5.756, 8.395], [-9.063, 3.139, 8.464], [-4.028, 2.093, 8.464], [-7.049, 5.232, 8.464], [-10.07, 8.372, 8.464], [-11.076, 1.046, 8.464], [-2.014, 4.186, 8.464], [-5.035, 7.325, 8.464], [-6.042, 0.0, 8.464], [-12.084, 6.279, 8.464], [-3.021, 9.418, 8.464], [-11.076, 7.325, 7.134], [-6.042, 6.279, 7.134], [-9.063, 9.418, 7.134], [-10.07, 2.093, 7.134], [-13.09, 5.232, 7.134], [-4.028, 8.372, 7.134], [-5.035, 1.046, 7.134], [-8.056, 4.186, 7.134], [-14.097, 10.465, 7.134], [-3.021, 3.139, 7.134], [-8.559, 0.523, 7.028], [-5.538, 9.941, 7.028], [-6.545, 2.616, 7.028], [-9.566, 5.756, 7.028], [-12.587, 8.895, 7.028], [-1.51, 1.57, 7.028], [-4.531, 4.709, 7.028], [-7.552, 7.848, 7.028], [-11.58, 3.663, 7.028], [-2.517, 6.802, 7.028]]}}], "notes_on_the_results": {"notes": ["in the first cell, the atoms of the sheet's lowest plane lie from 2.12 to 3.22 Å over the contact's top plane, and the barriers are means over places that differ by up to 0.79 eV", "in the second cell, the atoms of the sheet's lowest plane lie from 2.09 to 3.19 Å over the contact's top plane, and the barriers are means over places that differ by up to 0.76 eV", "the sheet is polar, so its ionisation energy and affinity are those of the side that faces the contact; on the free sheet's far side the vacuum level differs from that side's by −1.36 eV, in r²SCAN", "in the slab's own method the sheet's conduction edge lies at −0.19 eV from the Fermi level, so with 0.1 eV of smearing electrons enter that band and hold the Fermi level there; the electron barrier uses HSE06's edge with its spin–orbit shift, which lies at +0.13 eV from that one", "a bond in the sheet has changed by over 10%, so the barriers only say where the free sheet's edges would lie"]}, "run_times": ["starting structure from the learned potential PET-MAD, 2 runs (165 to 185 atoms): 171 to 186 s each on 16 vCPUs (AMD EPYC).", "r²SCAN+rVV10 relaxation in our DFT code, 2 runs (165 to 185 atoms): 1,780 to 3,068 s each on 60 vCPUs (Intel Xeon).", "r²SCAN+rVV10 single point in our DFT code, 2 runs (165 to 185 atoms): 247 to 412 s each on 60 vCPUs (AMD EPYC).", "r²SCAN+rVV10 single points on the whole and its two parts in our DFT code, 2 runs (165 to 185 atoms): 341 to 529 s each on 60 vCPUs (AMD EPYC, Intel Xeon)."]}